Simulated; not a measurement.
{"formula": "PtAu5Zn8", "space_group": "I-4", "property": "plasma frequency and Fermi velocity", "method": {"name": "r²SCAN", "program": "The DFT code and BoltzTraP2 26.3.1", "known_error": "In our tests on 28 metals, its plasma frequencies missed the measured ones by 13% in the median and were mostly too high, most of all in the magnets Fe and FeSn, at 1.7 and 2.6 times the measured."}, "notes": ["BoltzTraP2 interpolated the bands from 1062 irreducible k-points. The sums over the Fermi surface are at 300 K, without spin–orbit coupling. The plasma frequency is Drude's, unscreened. All electrons are taken to have one mean free path λ, which isn't calculated. Correlations that make electrons heavier are left out."], "values": {"plasma_frequency_eV": 5.86, "rms_fermi_velocity_1e5_m_per_s": 8.54, "resistivity_times_mean_free_path_1e-16_ohm_m2": 13.1, "lowest_plasma_frequency_eV": 5.72, "highest_plasma_frequency_eV": 6.12, "resistivity_times_mean_free_path_along_best_axis_1e-16_ohm_m2": 11.8, "resistivity_times_mean_free_path_along_worst_axis_1e-16_ohm_m2": 13.8}, "structure": {"cell": {"a": 7.446, "c": 8.198}, "sites": [["Pt", "2a", 0, 0, 0], ["Au", "2c", 0, 0.5, 0.25], ["Au", "8g", 0.1203, 0.2221, 0.5877], ["Zn", "8g", 0.0711, 0.3274, 0.9205], ["Zn", "8g", 0.0958, 0.1678, 0.2572]], "relaxed_in": "r²SCAN", "starting_structure": "a calculated one from the Alexandria database"}, "ground_state": {"method": "r²SCAN", "program": "dft", "energy_above_hull_meV_per_atom": 82, "magnetic_order": "none"}, "notes_on_the_results": {"notes": ["The plasma frequency is 5.72 eV in the ab plane and 6.12 along c, with a root mean square of 5.86. On their own k-mesh, these sums have 0.29 states per eV and atom at the Fermi level.", "The resistivity times λ is 13.8 × 10⁻¹⁶ Ω m² in the ab plane and 11.8 along c, with a harmonic mean of 13.1."]}, "run_times": {"this_property": ["r²SCAN single point with band energies, 8 runs (14 atoms, 192 k-points): from 11 s (bands at 52 k-points) to 83 s (bands at 376 k-points) on 16 vCPUs (Intel Xeon), summing to 6.8 min.", "BoltzTraP2, band interpolation and Boltzmann transport, 4 runs (14 atoms): from 8 s (6 bands, 52 irreducible k-points) to 15 s (8 bands, 1,062 irreducible k-points) on 4 vCPUs (AMD EPYC), summing to 48 s.", "Together these used 1.9 vCPU-hours."]}}